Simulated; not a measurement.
{"formula": "Y3FeTe", "space_group": "P2_1/m", "property": "Bader charges", "method": {"name": "r²SCAN+rVV10, with Bader's analysis of an all-electron density by linearised augmented plane waves (LAPW), on the structure that was relaxed by PAW", "program": "The DFT code, after a first analysis in the DFT code", "known_error": "LAPW is used since a first analysis by PAW showed a very flat density between the atoms. There a small change of the density can create, remove or multiply the electrons outside the atoms, and the DFT code warns that even a small error or strain can change an atom's charge by over 1 e. We give no figure for LAPW's own error, and these values are for one functional, one volume and one k-mesh, and for its default basis. A larger basis can still change or remove a faint maximum."}, "notes": ["Sites are numbered by element in the order of the structure's list, and are given only where an element's atoms differ by 0.05 e or more.", "A Bader charge is not an oxidation state: in a salt it's usually smaller, and in an alloy it also counts how the atoms share the space.", "Our own script averages the atoms' charges, and gives any maximum of the density on a bond between two like atoms of a non-metal or metalloid to those atoms.", "Electrons between the atoms, as in an electride, count as an atom's unless the density has a maximum there.", "The values leave out spin–orbit coupling.", "The remaining notes are on the crystal's structure and ground state.", "r²SCAN+rVV10 can give a metal moments that are too large, or that the real one lacks, and can choose the wrong order."], "values": {"mean_charges_e": {"Y": 1.15, "Fe": -1.74, "Te": -1.71}, "charges_of_unlike_sites_e": {"Y1": 1.27, "Y2": 0.78, "Y3": 1.4}, "mean_basin_volumes_Å3": {"Y": 21.6, "Fe": 27.1, "Te": 39.5}}, "structure": {"cell": {"a": 8.335, "b": 3.938, "c": 8.43, "beta": 108.17}, "sites": [["Y", "2e", 0.0677, 0.25, 0.231], ["Y", "2e", 0.315, 0.25, 0.9268], ["Y", "2e", 0.6747, 0.25, 0.4107], ["Fe", "2e", 0.0629, 0.25, 0.577], ["Te", "2e", 0.6244, 0.25, 0.7677]], "relaxed_in": "r²SCAN+rVV10", "starting_structure": "a calculated one from the Alexandria database"}, "ground_state": {"method": "r²SCAN+rVV10", "program": "dft", "energy_above_hull_meV_per_atom": 48, "magnetic_order": "antiferromagnetic"}, "notes_on_the_results": {"notes": ["LAPW finds no maxima of the density that belong to no atom, but a small change of the density could create some.", "A run by PAW on the same build, with a cutoff of 700 eV, has no electrons outside the atoms, and the same charges within 0.02 e.", "The LAPW run was spin-polarised, and its cell of 20 atoms ended with an absolute magnetisation of 17.69 μB, for the first analysis's 17.64."]}, "run_times": {"this_property": ["r²SCAN+rVV10 single point with Bader charges (20 atoms, 168 k-points, spin-polarised): 3.3 min on 16 vCPUs (AMD EPYC).", "r²SCAN+rVV10 all-electron LAPW single point with Bader charges (20 atoms, 168 k-points, spin-polarised): 15 min on 16 vCPUs (Intel Xeon).", "r²SCAN+rVV10 single point with Bader charges (20 atoms, 168 k-points, spin-polarised, 700 eV cutoff): 67 s on 16 vCPUs (Intel Xeon).", "Together these used 5.3 vCPU-hours."]}}